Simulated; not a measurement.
{"formula": "PbInNpBr6", "space_group": "P-31c", "property": "refractive index and optical absorption", "method": {"name": "r²SCAN+rVV10 by independent particles, moved to HSE06's gap, without excitons, local fields, phonons or spin–orbit coupling", "program": "dft", "known_error": "We have no test on magnets, and in our tests on 54 other crystals with direct gaps over 1.2 eV, it missed the refractive index measured below the gap by 3% on average."}, "notes": ["In a magnet one shift for all transitions is crude, and those within an ion's own shell, which colour many such crystals, are missing. With Pb and Np, spin–orbit coupling could lower the edge by anything from almost nothing to about 1.2 eV, and no value from this spectrum is corrected for that. If p, d or f levels of Pb and Np form a band edge, spin–orbit coupling mixes them, which can brighten a weak or forbidden transition, though not one that parity forbids. r²SCAN+rVV10 misplaces the f levels of Np, so the transitions from or to them are unreliable.", "Spin–orbit coupling, which is left out, splits a partly filled f shell, and may change the gap and this spectrum markedly.", "The onsets share the error of HSE06's gap. We have no test on such magnets, and in our tests on four magnetic dioxides of actinides HSE06 missed the measured gap by 0.3 eV on average.", "The remaining notes are on the crystal's structure and ground state.", "A partly filled 5f shell has several states in r²SCAN, and a calculation can end in one that is up to 0.1 eV per atom above the lowest, with another gap and another ranking of the magnetic orders.", "The ground state's moments on neptunium are the spins alone, without the orbital moments that spin–orbit coupling brings. The real moments on neptunium, and their order, may be quite different, or they may vanish.", "r²SCAN puts the filled 5f levels of neptunium too high and the empty ones too low, so the real gap may be much wider than r²SCAN's, as it was by 1.5 to 2 eV in our tests of three dioxides.", "With spin–orbit coupling a gap in r²SCAN+rVV10 is usually too narrow, so it needn't be nearer the real one than the gap without.", "r²SCAN+rVV10 can choose the wrong magnetic order, or give one to a crystal that really has none."], "structure": {"cell": {"a": 7.604, "c": 13.546}, "sites": [["Pb", "2c", "1/3", "2/3", 0.25], ["In", "2b", 0, 0, 0], ["Np", "2d", "2/3", "1/3", 0.25], ["Br", "12i", 0.0126, 0.3703, 0.625]], "relaxed_in": "r²SCAN+rVV10", "starting_structure": "a calculated one from the Alexandria database"}, "values": {"refractive_index_at_long_wavelengths": 1.95, "electronic_permittivity": 3.8, "refractive_index_at_589_nm": 2.01, "refractive_index_at_589_nm_by_polarisation": {"across c": 2.01, "along c": 2.0}, "birefringence_at_long_wavelengths": 0.014, "birefringence_at_589_nm": 0.011, "abbe_number": 23, "onset_of_direct_absorption_at_1_per_μm_eV": 4.24, "onset_above_band_gap_eV": 0.77, "onset_of_direct_absorption_at_10_per_μm_eV": 4.64, "direct_absorption_at_589_nm_per_μm": 0, "efficiency_of_an_ideal_solar_cell_0.5_μm_thick_by_direct_absorption_percent": 0.2}, "ground_state": {"method": "r²SCAN+rVV10", "program": "dft", "energy_above_hull_meV_per_atom": 71, "magnetic_order": "antiferromagnetic"}, "notes_on_the_results": {"notes": ["Every transition is moved up by 1.61 eV, which makes the least direct gap 3.47 eV, as in HSE06. That is also its band gap.", "The transition across r²SCAN+rVV10's least direct gap, at Γ, is forbidden or nearly so: its Kane energy 2|p|²/m is under 0.01 eV. The first transition at that point whose mean Kane energy is 1 eV or more lies 1.57 eV higher.", "Direct absorption that is under 1 per μm, but can still matter in a thick piece, begins at the least direct gap of 3.47 eV.", "The polarisations' onsets lie close together: their spread, from where one reaches 1 per μm to where all do, is 0.07 eV.", "Up to 10 eV, the mean ε₂, smoothed by 0.1 eV, has peaks of 1.8 at 4.9 eV, 3.8 at 5.5 eV and 8.6 at 7.3 eV."]}, "run_times": {"this_property": ["HSE06 single point with band energies (18 atoms, 12 k-points, bands at 2 k-points, spin-polarised): 7.8 min on 16 vCPUs (Intel Xeon).", "HSE06 single point with band energies (18 atoms, 12 k-points, bands at 2 k-points, spin-polarised): 6.1 min on 32 vCPUs (Intel Xeon).", "PBEsol+U single point, 2 runs (18 atoms, 2×2×2 k-mesh, spin-polarised): 25 s to 1.7 min each on 4 vCPUs (Intel Xeon).", "PBEsol+U search for the lowest filling of the orbitals (18 atoms, 2×2×2 k-mesh, spin-polarised, light settings): 2.8 min on 4 vCPUs (Intel Xeon).", "r²SCAN+rVV10 single point with independent-particle optics, 2 runs (18 atoms, 75 k-points, spin-polarised): 2.0 min (1 k-point for the optics, 62 empty bands) and 20 min (138 empty bands, k·p interpolation between the k-points) on 16 vCPUs (Intel Xeon).", "Together these used 12 vCPU-hours."]}}